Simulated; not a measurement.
{"film": "amorphous In–Ga oxide (In:Ga = 1:2)", "defect": "a proton", "series": "Protons in whole cells of amorphous In–Ga–Zn oxides, from film to film", "method": "Plane-wave PAW DFT in our DFT code, at the one k-point (¼, ¼, ¼) and at the film's own fixed lattice. r²SCAN found the structures, with the middle of a smooth cutoff at 330 eV in the searches and then at 540 eV. HSE06, DD-PBE0 and HISS are single points at those structures, at 510 eV. DD-PBE0 has 1/ε∞ = 0.284 of exact exchange, by the film's calculated ε∞, and HISS is a double range-separated hybrid. An even number of electrons was relaxed without spin, and then tested for a lower magnetic state in r²SCAN, but not in the hybrids. \"HSE06, relaxed\" has each structure converged again in HSE06. The search alone was at the k-point (½, ½, ½). A site is named by the metals about its O in the perfect film. The proton was relaxed from three starts on every O, and from more on the lower ones, with no anneal of the film. The hydride was relaxed in holes throughout the cell, and again about the lowest. A minimum or a hop wasn't kept if its atoms that move over 0.5 Å are 20 or more, and form a chain across the cell, and so join their own images. A glass can relax for good when it's disturbed. So at low or limiting minima the defect was undone and the film relaxed, and any gain of over 0.05 eV was added back there, and at each minimum that is nearer to that film than to the first. That test can miss a gain, so a low site may still owe some of its depth to one. It can also find a gain that a form hadn't taken, which puts that form too high. At −1, H was also searched throughout the cell as a hydroxyl beside two electrons that metals trap, mostly by drawing two metals together as the O between them made way. That search was at (¼, ¼, ¼), and passed over any form whose undoing left the glass itself lower. Each such form has its own correction for images. It had no hops, so how fast it arises is unknown. Hops between those minima were then tried in rounds, the likeliest to carry the flow first, by nudged elastic bands or from guessed saddles, and each saddle was converged and relaxed down both sides. It gets the lesser of their gains, and lies no lower than either. A converged elastic band also joins its own ends, at its top, and a low one that failed to was run longer, with twice the images. A band can step over a narrow saddle or a gain, or pass through a minimum or a hop that spans the cell, and so may join its ends too low. The search paired only minima whose O lie within 3.5 Å in the perfect film, and tried at most two hops between two O. But the film can shift two O together, so a last stage also allowed pairs whose O lie further apart, and any hop that was guessed to be low. It tried those that were likely to lower the way across, in up to six rounds. The long-range barrier is the top of the lowest way that was found from a site to its own periodic image, over the cell's lowest site, without the zero-point energy. The diffusivity D is that of one defect in equilibrium on the whole periodic network, as the mean of three axes. The search aims at the lowest way in any direction, so D is often that of one channel, which repeats from cell to cell. Rates are from harmonic transition-state theory with quantum modes and no thermal expansion, times Skodje and Truhlar's tunnelling factor for a parabolic barrier. A prefactor is one saddle's rate divided by exp(−barrier/kT), so it includes the zero-point energy, which the barrier leaves out. Every method's rate has r²SCAN's prefactor, in which any other mode within 15 cm⁻¹ of zero counts as 15. The modes are the whole cell's, at the search's settings. A site's share of the time includes its vibrations' free energy, and a rate from the lowest site counts only for that site's share. Only the sites and saddles that matter most were converged at 540 eV, and have their own hybrids and modes. The rest keep the search's energies, moved as those moved on average, though a hybrid can reorder them by a few tenths of an eV. A linear fit of ours, of the hybrids' energies to interatomic distances, then picked any further minima of charge +1 that a hybrid might put under the lowest, and up to three of those were converged too. One was passed over if it lay in another relaxed film, or if its own or a neighbour's undoing showed a gain in r²SCAN, or by that fit one of over half its depth in a hybrid. No value is the fit's. It also picked saddles to converge, where their assumed heights made a hybrid's way across seem too low or too high. A step's free energy is never taken as lower than that of either end. Where unconverged minima more than halved D in that way, the weightiest were converged too. A missed hop would make D too low, and a missed deeper site too high. A real film also has rarer and deeper sites than one cell, and other defects that trap, so fewer defects should move more slowly there. A formation energy has the Fermi level at the same method's conduction edge, with the atoms at rest, counts O from ½O₂ and H from ½H₂, and has Kumagai and Oba's correction for a charge's images, as the mean over the cell's converged structures at that charge. The level is the Fermi level at which the lowest forms that were found at the two charges tie, wherever they lie in the cell. It's counted from that edge, so one in the gap is negative. D at the edge is for the Fermi level at the conduction edge, if the proton freely becomes the cell's lowest hydride or, where that was searched, its lowest hydroxyl beside two trapped electrons, which are assumed not to move. It counts H's own three modes in each. A hydride can in fact hop, which may raise it by several decades where the (+1/−1) level is in the gap, while a lower form at −1 would lower it. In, Ga and Zn count as bonded to O within 2.65, 2.35 and 2.5 Å, and to H within 2.45, 2.2 and 2.25. A bond to O is broken or made if it passes that by 0.15 Å on both sides.", "film's_making": "The film is modelled by 8 cubic, periodic and stoichiometric cells of 180 atoms, with no surface and no hydrogen of their own. A learned potential cooled each from a melt, at 10 K/ps from 1,900 to 700 K, at no pressure. r²SCAN relaxed the cells to zero pressure, though a cube keeps a shear stress of about 1 GPa, and aged them: it put a vacancy (neutral, and +2) or a proton at each O, or a hydride beside each metal atom, relaxed, undid that and relaxed again, and kept any form that was over 0.04 eV lower with no O–O or metal–metal bond. A wider search can still find lower ones. A sputtered or ALD film isn't made so, and its structure may differ.", "known_errors": "In six cells of different compositions, r²SCAN's search went on with more starts at every O and about 70% more hops, but within its limits on which minima it pairs. That moved the barrier by at most 0.04 eV (3%), and D at 300 °C by at most 0.4 of a decade. An anneal by a learned potential, of 32 ps at up to 900 K, then led to a deeper site in two, by 0.12 and 0.18 eV (9 and 15% of the barrier, and about a decade in D), or in all six, by up to 0.5, if changes that span the cell count. In 14 cells the lowest site and the two weightiest saddles were converged again in a cell eight times as large, in r²SCAN at the lower cutoff and with no new search. The heights of 27 saddles moved by 0.12 eV (root mean square; 9% of the mean barrier), and by up to 0.3, while 1 didn't converge. None of those cells was of lowered density. Some of a site's depth in a hybrid may be a gain of the film's that r²SCAN lacks. The remaining tests were of single hops in such films. At the full cutoff and with opposite finite differences, 12 hops' r²SCAN prefactors moved by 0.08 of a decade (root mean square; 20%), but the harmonic approximation itself wasn't tested. At the same structures, 31 r²SCAN barriers differed in VASP by 0.05 eV (root mean square; 6%). Against the RPA at the same structures, 36 barriers of defects with H were on average 12% lower in r²SCAN, and 7 to 8% in HSE06 and DD-PBE0, while HISS's scattered by 12%. For 24 of bare vacancies, the root mean square difference was 5% in HSE06 and DD-PBE0, 10% in r²SCAN and 14% in HISS.", "lab_check": "For H⁺ in crystalline In₂O₃, HSE06's diffusivity at 450 °C was 6 times the measured one, within our bar of 30 times, but its activation energy was 44% (0.21 eV) too high, which misses our bar of 25%. In amorphous InGaZnO₄, HSE06's diffusivity (a geometric mean of eight cells) was off from four measured ones by a factor of 12 (from the logarithms' root mean square), within the bar of 30, being about 12 times too low at 100 °C and 19 times too high at 400. Its activation energy was 54% (0.44 eV) over the slope through those four, which misses the bar of 25%, and the other methods' were 46 to 68% over. The search was widened after the first comparison, in which HSE06 had a factor of 14 and 61%. The four are from one study, by way of a later paper's figure, of films rich in H whose ratio we took to be 1:1:1, and don't lie on one line: deuterium's slope up to 200 °C is 0.89 eV, and H's from 300 °C is 1.29. In crystalline ZnO, where we set no bar as measured slopes disagree, HSE06's diffusivity at 300 °C was about 85 times two measured ones, which traps may lower. Models of films' anneals and transistors' drift that were built on like calculations have missed their tests against measurements.", "cell": {"name": "cell 7", "atoms": "In24 Ga48 O108", "side_Å": 13.11, "film's_density_g/cm³": 5.82, "defects_per_cm³": "4e+20"}, "search": "480 relaxations and 466 tried hops (16 of them in the last stage) gave 349 minima and 363 saddles that were kept. Of those, 6 sites and 16 tops were converged at 540 eV and kept, which in r²SCAN at 300 °C have 100% of the defect's time and 82% of the resistance. The main ones are given.", "lowest_sites": [{"site": "O 138 (In2Ga)", "hydrogen": [{"nearest_O_Å": 0.985, "next_O_Å": 1.71, "between_those_O_Å": 2.68, "nearest_O's_metals": "Ga at 1.91 Å (5 O), In at 2.09 Å (6 O)", "Bader_charge_e": 0.62}], "film's_change": {"furthest_move": "Ga by 1.39 Å", "move_over_0.5_Å": "5 Ga, 9 O and 1 In", "bonds_broken": "3 In–O and 6 Ga–O", "bonds_made": "3 In–O and 4 Ga–O"}, "over_the_lowest_eV": {"r²SCAN": 0.0, "HSE06": 0.0, "DD-PBE0": 0.0, "HISS": 0.04, "HSE06, relaxed": 0.0}, "share_of_the_defect's_time_in_r²SCAN": {"100 °C": "99%", "400 °C": "92%"}}, {"site": "O 172 (InGa2)", "hydrogen": [{"nearest_O_Å": 0.976, "next_O_Å": 2.17, "between_those_O_Å": 3.06, "nearest_O's_metals": "Ga at 1.87 Å (4 O), Ga at 1.96 Å (6 O)", "Bader_charge_e": 0.64}], "film's_change": {"furthest_move": "In by 1.48 Å", "move_over_0.5_Å": "1 In and 5 O", "bonds_broken": "3 In–O", "bonds_made": "4 In–O"}, "over_the_lowest_eV": {"r²SCAN": 0.12, "HSE06": 0.08, "DD-PBE0": 0.06, "HISS": 0.0, "HSE06, relaxed": 0.12}, "share_of_the_defect's_time_in_r²SCAN": {"100 °C": "0%", "400 °C": "0%"}}], "lowest_way_across_in_r²SCAN": {"steps": 14, "sites": "O 128 (In2Ga2), O 99 (In2Ga2), O 108 (In3Ga), O 84 (Ga2), O 155 (InGa2), O 170 (InGa2), O 128 (In2Ga2)"}, "limiting_steps": [{"step": "the proton turns on its O", "top": "a saddle", "sites": ["In2Ga2"], "H_moves_Å": 2.57, "film's_change": {"furthest_move": "O by 1.19 Å", "move_over_0.5_Å": "2 O", "bonds_broken": "1 In–O and 1 Ga–O", "bonds_made": "1 In–O"}, "hydrogen": [{"nearest_O_Å": 0.967, "next_O_Å": 1.98, "between_those_O_Å": 2.75, "nearest_O's_metals": "Ga at 1.88 Å (4 O), In at 2.53 Å (6 O)", "Bader_charge_e": 0.56}], "atoms_within_3.5_Å_of_the_moving_H_xyz": "H 0.00 0.00 0.00; O 0.32 -0.17 0.90; O -1.79 0.22 -0.83; Ga -1.00 -1.48 1.19; In 0.61 1.59 -1.57; O 0.54 -0.31 -2.44; O 0.06 2.55 0.22; O -1.10 -2.54 -0.26; Ga 1.47 1.89 1.40; O 2.44 1.37 -0.28; In -1.48 -1.37 -2.12; In -1.43 2.21 1.66; O 0.05 -2.33 2.45; O -2.37 -0.90 2.25; In 1.94 -1.34 2.45; O 0.23 1.91 2.85", "imaginary_wavenumber_cm⁻¹": 451, "over_the_lowest_site_eV": {"r²SCAN": 1.31, "HSE06": 1.18, "DD-PBE0": 1.16, "HISS": 1.13, "HSE06, relaxed": 1.22}, "prefactor_from_r²SCAN's_lowest_site_THz": {"100 °C": 3.3, "200 °C": 3.7, "300 °C": 4.0, "400 °C": 4.2}, "share_of_the_network's_resistance_in_r²SCAN": {"100 °C": "46%", "400 °C": "16%"}}, {"step": "the proton moves to another O", "top": "a saddle", "sites": ["InGa2", "In2Ga2"], "H_moves_Å": 1.8, "film's_change": {"furthest_move": "O by 0.62 Å", "move_over_0.5_Å": "1 O", "bonds_broken": "1 Ga–O"}, "hydrogen": [{"nearest_O_Å": 1.215, "next_O_Å": 1.22, "between_those_O_Å": 2.41, "nearest_O's_metals": "Ga at 1.82 Å (4 O), In at 2.07 Å (5 O)", "Bader_charge_e": 0.6}], "atoms_within_3.5_Å_of_the_moving_H_xyz": "H 0.00 0.00 0.00; O 1.02 -0.64 0.16; O -0.95 0.76 0.13; Ga 2.11 0.64 -0.52; In 0.50 -0.53 2.16; Ga -2.36 -0.40 0.52; O 1.07 2.23 -0.62; O 1.07 1.49 2.07; Ga -0.01 2.60 0.97; O -1.45 -1.37 1.97; In -1.01 2.08 -1.78; O 2.10 0.03 -2.24; O 0.29 -2.35 -2.00; O -0.91 0.35 -2.95; O -2.48 -1.76 -0.70; Ga 0.59 -0.82 -2.99", "imaginary_wavenumber_cm⁻¹": 705, "over_the_lowest_site_eV": {"r²SCAN": 1.36, "HSE06": 1.29, "DD-PBE0": 1.3, "HISS": 1.36, "HSE06, relaxed": 1.33}, "prefactor_from_r²SCAN's_lowest_site_THz": {"100 °C": 24.0, "200 °C": 12.0, "300 °C": 7.9, "400 °C": 5.9}, "share_of_the_network's_resistance_in_r²SCAN": {"100 °C": "24%", "400 °C": "17%"}, "sets_the_barrier_in": ["r²SCAN"]}, {"step": "the proton turns on its O", "top": "a saddle", "sites": ["In3Ga"], "H_moves_Å": 2.85, "film's_change": {"furthest_move": "O by 1.00 Å", "move_over_0.5_Å": "3 O and 2 In", "bonds_broken": "4 In–O and 1 Ga–O", "bonds_made": "4 In–O and 1 Ga–O"}, "hydrogen": [{"nearest_O_Å": 0.964, "next_O_Å": 2.56, "between_those_O_Å": 2.81, "nearest_O's_metals": "Ga at 2.04 Å (6 O), In at 2.13 Å (7 O)", "Bader_charge_e": 0.55}], "atoms_within_3.5_Å_of_the_moving_H_xyz": "H 0.00 0.00 0.00; O 0.86 0.03 -0.44; Ga 2.11 -0.99 0.81; In -1.12 -0.94 2.08; O 0.93 -0.76 2.26; O -1.31 1.28 1.84; In -0.79 1.32 -2.23; In 1.22 -1.37 -2.01; O -2.48 -1.16 0.50; O -0.28 2.70 -0.79; O -2.45 1.16 -0.94; Ga -1.72 2.30 0.35; O 1.33 -2.72 0.15; O -0.98 -2.58 -1.40; O 0.05 -0.16 -3.41", "imaginary_wavenumber_cm⁻¹": 168, "over_the_lowest_site_eV": {"r²SCAN": 1.25, "HSE06": 1.3, "DD-PBE0": 1.31, "HISS": 1.44, "HSE06, relaxed": 1.34}, "prefactor_from_r²SCAN's_lowest_site_THz": {"100 °C": 1.7, "200 °C": 1.6, "300 °C": 1.6, "400 °C": 1.7}, "share_of_the_network's_resistance_in_r²SCAN": {"100 °C": "16%", "400 °C": "17%"}, "sets_the_barrier_in": ["HSE06", "DD-PBE0", "HISS", "HSE06, relaxed"]}], "long-range_barrier_eV": {"r²SCAN": 1.36, "HSE06": 1.3, "DD-PBE0": 1.31, "HISS": 1.44, "HSE06, relaxed": 1.34}, "its_range_across_methods": {"eV": 0.14, "percent_of_their_mean": 10}, "that_barrier_plus_the_lowest_site's_formation_energy_eV": {"r²SCAN": 0.23, "HSE06": 0.38, "DD-PBE0": 0.81, "HISS": 0.79, "HSE06, relaxed": 0.41}, "level_(+1/−1)_between_the_lowest_forms,_with_H⁻_alone_at_−1,_from_the_conduction_edge_eV": {"r²SCAN": 0.89, "HSE06": 0.74, "DD-PBE0": 0.31, "HISS": 0.44, "HSE06, relaxed": 0.73}, "that_level_with_the_lower_of_H⁻_and_a_hydroxyl_beside_two_trapped_electrons_eV": {"r²SCAN": 0.76, "HSE06": 0.55, "DD-PBE0": 0.13, "HISS": 0.3, "HSE06, relaxed": 0.53}, "methods_agree_on_that_one's_sign": true, "diffusivity": {"100 °C": {"log10_of_D_in_cm²/s": {"r²SCAN": -19.7, "HSE06": -19.5, "DD-PBE0": -19.7, "HISS": -20.4, "HSE06, relaxed": -20.1}, "range_in_decades": 0.8, "log10_of_D_at_the_edge": "the same", "proton's_over_deuteron's_in_r²SCAN": 2.2}, "200 °C": {"log10_of_D_in_cm²/s": {"r²SCAN": -16.0, "HSE06": -15.8, "DD-PBE0": -16.0, "HISS": -16.5, "HSE06, relaxed": -16.3}, "range_in_decades": 0.6, "log10_of_D_at_the_edge": "the same", "proton's_over_deuteron's_in_r²SCAN": 1.9}, "300 °C": {"log10_of_D_in_cm²/s": {"r²SCAN": -13.5, "HSE06": -13.4, "DD-PBE0": -13.5, "HISS": -14.0, "HSE06, relaxed": -13.8}, "range_in_decades": 0.5, "log10_of_D_at_the_edge": "the same", "proton's_over_deuteron's_in_r²SCAN": 1.7}, "400 °C": {"log10_of_D_in_cm²/s": {"r²SCAN": -11.8, "HSE06": -11.7, "DD-PBE0": -11.8, "HISS": -12.2, "HSE06, relaxed": -12.0}, "range_in_decades": 0.5, "log10_of_D_at_the_edge": "the same", "proton's_over_deuteron's_in_r²SCAN": 1.6}}, "Arrhenius_fit_of_D": {"activation_energy_eV": {"r²SCAN": 1.3, "HSE06": 1.3, "DD-PBE0": 1.32, "HISS": 1.36, "HSE06, relaxed": 1.35}, "log10_of_D0_in_cm²/s": {"r²SCAN": -2.1, "HSE06": -2.0, "DD-PBE0": -1.9, "HISS": -2.0, "HSE06, relaxed": -1.9}}, "notes": ["The defect was undone at 78 minima of charge +1, and the film gained under 0.05 eV at each."], "run_times": ["rough r²SCAN relaxations of a search, in our DFT code, 77 runs (180 atoms): 7 to 17 s each on one H200.", "rough r²SCAN searches for saddles, from guesses or nudged elastic bands, with their descents, in our DFT code, 150 runs (181 atoms): 20 to 129 s each on one H200.", "rough r²SCAN nudged elastic bands with twice the images, and their saddles and descents, in our DFT code (181 atoms): 29 s on one H200.", "rough r²SCAN searches for saddles, from guesses or nudged elastic bands, with their descents, in our DFT code, 16 runs (181 atoms): 238 to 854 s each on 8 vCPUs (AMD EPYC, Intel Xeon).", "rough r²SCAN relaxations of a search, in our DFT code, 7 runs (180 atoms): 30 to 129 s each on 8 vCPUs (AMD EPYC, Intel Xeon).", "r²SCAN relaxation and single point, in our DFT code, 5 runs (181 atoms): 11 to 19 s each on one H200.", "single points in HSE06, DD-PBE0, HISS, with the search for lower states, in our DFT code, 17 runs (181 atoms): 37 to 53 s each on one H200.", "HSE06 relaxation and single point, in our DFT code, 5 runs (181 atoms): 21 to 33 s each on one H200.", "the whole cell's rough r²SCAN force constants, by finite differences, in our DFT code, 17 runs (181 atoms): 121 to 172 s each on one H200.", "r²SCAN saddle search and single point, in our DFT code, 12 runs (181 atoms): 13 to 19 s each on one H200.", "HSE06 saddle search and single point, in our DFT code, 12 runs (181 atoms): 26 to 66 s each on one H200.", "the molecule H₂ in each method, in our DFT code (2 atoms): 43 s on one H200.", "r²SCAN relaxation and single point, in our DFT code (181 atoms): 197 s on 8 vCPUs (AMD EPYC).", "single points in HSE06, DD-PBE0, HISS, with the search for lower states, in our DFT code, 5 runs (181 atoms): 39 to 67 s each on one H100.", "HSE06 relaxation and single point, in our DFT code (181 atoms): 26 s on one H100.", "the whole cell's rough r²SCAN force constants, by finite differences, in our DFT code, 5 runs (181 atoms): 143 to 174 s each on one H100.", "r²SCAN saddle search and single point, in our DFT code, 4 runs (181 atoms): 220 to 743 s each on 8 vCPUs (AMD EPYC, Intel Xeon).", "HSE06 saddle search and single point, in our DFT code, 4 runs (181 atoms): 30 to 46 s each on one H100."]}